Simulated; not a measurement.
{"formula": "Sc3Ni2PdSn3", "space_group": "P-62m", "property": "orbital make-up of the electronic states", "method": {"name": "r²SCAN, with Löwdin's projections of the states", "program": "our DFT code", "known_error": "In our tests on 61 crystals, our DFT code and VASP agreed within 0.05 eV on a centre and 1 point on a share nine times in ten, but another choice of orbitals often changes a share by 10 to 60% of itself, and typically moves a centre by 0.1 eV, or by 0.3 for an early metal's d and 0.7 for a metal's p."}, "notes": ["Our DFT code projects the states on free atoms' orbitals, made orthogonal by Löwdin's method, and our own script averages over energy, so counts and shares are approximate.", "A shell's centre is the mean energy of the middle 80% of its filled states, over all its element's atoms, and its marks are the means around their 10% and 90% points. Its count includes its share of the bonds, so a formally empty shell has one too.", "Energies are from the Fermi level, and states are counted down to −12 eV, or −17 for Sc 3d, Sn 5s and Sn 5p. A shell may have gaps between its marks, so its centre is a mean and needn't be a level. Weight in a distant band can pull a mark far out, and the centre too.", "Densities of states are of both spins, and are converged to about 5%, except beside narrow peaks and in dips. Those at the Fermi level are averaged over about 0.1 eV, so beside a steep edge they take in its tail.", "The rest of the states lies in shells that aren't named, such as most elements' outer s, or in no orbital, as between the atoms. Most metals' empty p shells aren't projected on, so their neighbours' counts and shares take in part of that weight.", "The d shell of Sc is wide enough to take in part of the neighbours' states, so its weight in the filled states and at the Fermi level can be too high.", "These states are calculated without spin–orbit coupling, which would split Sn 5p."], "structure": {"cell": {"a": 7.274, "c": 3.599}, "sites": [["Sc", "3f", 0.396, 0, 0], ["Ni", "2d", "1/3", "2/3", 0.5], ["Pd", "1a", 0, 0, 0], ["Sn", "3g", 0.7179, 0, 0.5]], "relaxed_in": "r²SCAN", "starting_structure": "a calculated one from the Open Quantum Materials Database"}, "values": {"filled_shells": {"Sc 3d": {"electrons_per_atom": 1.9, "centre_eV": -2.13, "lower_mark_eV": -5.7, "upper_mark_eV": -0.4}, "Ni 3d": {"electrons_per_atom": 8.9, "centre_eV": -1.94, "lower_mark_eV": -2.8, "upper_mark_eV": -1.1}, "Pd 4d": {"electrons_per_atom": 9.3, "centre_eV": -4.23, "lower_mark_eV": -5.6, "upper_mark_eV": -2.7}, "Sn 5s": {"electrons_per_atom": 1.4, "centre_eV": -8.23, "lower_mark_eV": -9.8, "upper_mark_eV": -3.8}, "Sn 5p": {"electrons_per_atom": 3.1, "centre_eV": -3.3, "lower_mark_eV": -5.9, "upper_mark_eV": -0.9}}, "states_at_the_fermi_level_per_eV_per_atom": 0.34, "mean_states_per_eV_per_atom_in_ranges_from_the_fermi_level": {"−1.5 to 0 eV": 0.65, "−0.3 to 0 eV": 0.4, "0 to 0.3 eV": 0.31, "0 to 1.5 eV": 0.67}, "shares_at_the_fermi_level_percent": {"Sc 3d": 38, "Ni 3d": 21, "Sn 5p": 19, "Pd 4d": 4, "Sn 5s": 4, "the rest": 15}, "states_at_the_fermi_level_per_eV_per_atom_of_its_element": {"Sc 3d": 0.38, "Ni 3d": 0.31, "Pd 4d": 0.13, "Sn 5s": 0.036, "Sn 5p": 0.19}}, "ground_state": {"method": "r²SCAN", "program": "our DFT code", "energy_above_hull_meV_per_atom": 45, "magnetic_order": "none"}, "notes_on_the_results": {"notes": ["Within 1.5 eV of the Fermi level the density of states, per eV and atom and averaged over about 0.1 eV, is highest (1.25) at −1.25 eV. It stays above half of that from −2.98 to −0.88 eV, which reaches beyond those 1.5 eV. Within 1.5 eV of the Fermi level it is lowest (0.30) at +0.15 eV."]}, "run_times": {"this_property": ["Our DFT code, r²SCAN single point with density of states (9 atoms, 360 k-points, 2,178-point k-mesh for the density of states): 23 s on 16 vCPUs (AMD EPYC)."]}}